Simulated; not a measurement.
{"formula": "LaCoSeO6", "space_group": "P312", "property": "effective masses", "method": {"name": "r²SCAN+U without spin–orbit coupling or phonons, as the bare bands' conductivity masses, averaged over each edge's carriers at 300 K", "program": "The DFT code and BoltzTraP2 26.3.1"}, "notes": ["A carrier's mass is the harmonic mean over directions.", "The distance to the next band is the least at one k-point, among the states within 0.1 eV of the edge.", "Coordinates of k are in the reciprocal axes of the conventional cell.", "The remaining notes are on the crystal's structure and ground state.", "In a compound of low-spin Fe, Co or Ni without moments, the gap in r²SCAN+U can be too wide as well as too narrow."], "caution": "Some of these results are doubtful; see the notes after them.", "structure": {"cell": {"a": 4.898, "c": 5.225}, "sites": [["La", "1a", 0, 0, 0], ["Co", "1d", "1/3", "2/3", 0.5], ["Se", "1f", "2/3", "1/3", 0.5], ["O", "6l", 0.383, 0.0144, 0.6968]], "relaxed_in": "r²SCAN+U (U = 2.3 eV on Co)", "starting_structure": "a guess, made by putting other elements into another crystal's structure, and relaxing or resizing it with learned potentials"}, "values": {"electron_mass_mₑ": 1.8, "electron_masses_by_direction_mₑ": {"in the ab plane": 1.5, "along c": 2.7}, "electron_density_of_states_mass_mₑ": 2.6, "effective_density_of_conduction_states_at_300_K_per_cm3": 1e+20, "conduction_bottom_at": "near k = (0.33, 0.33, 0.08)", "distance_to_the_next_conduction_band_eV": 0.37, "hole_mass_mₑ": 4.0, "hole_masses_by_direction_mₑ": {"in the ab plane": 4.0, "along c": 4.0}, "hole_density_of_states_mass_mₑ": 5.5, "effective_density_of_valence_states_at_300_K_per_cm3": 3.3e+20, "valence_top_at": "near k = (0.33, 0.33, 0.08)", "distance_to_the_next_valence_band_eV": 0.14}, "ground_state": {"method": "r²SCAN+U", "program": "dft", "energy_above_hull_meV_per_atom": 38, "magnetic_order": "none"}, "notes_on_the_results": {"on_the_method": {"known_error": "We have no test on bands as narrow as its holes', whose masses depend strongly on the functional and the U, and whose real carriers often hop as small polarons."}}, "run_times": {"this_property": ["r²SCAN+U single point with band energies, 4 runs (9 atoms, 448 k-points): from 13 s (bands at 8 k-points) to 19 s (bands at 154 k-points) on 4 vCPUs (AMD EPYC), summing to 61 s.", "r²SCAN+U single point with band energies, 2 runs (9 atoms, 448 k-points, bands at 320 k-points): 14 to 16 s each on 16 vCPUs (AMD EPYC).", "BoltzTraP2, band interpolation and Boltzmann transport (9 atoms, 5 bands, 219 irreducible k-points): 10 s on 4 vCPUs (Intel Xeon).", "Together these used 13 vCPU-minutes."]}}